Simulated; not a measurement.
{"series": "GaSe-type GaInS₂ (S–Ga–In–S from the bottom) on one layer, antiparallel, on a common lattice", "what_changes": "the lower layer", "about": "These values are gathered from the members' own records, and the series may have further members that aren't given here. A pair of members is compared in the methods that have both. The methods disagree on it if two put it in opposite orders, each by more than any stated margin, and it's otherwise too close to tell if one is within that margin. Signs are counted likewise. A percentage is null where the mean size is within the margin. Agreement between methods doesn't show that they're right.", "quantities": [{"quantity": "the size of the change in the potential's step between the two hollow stackings, in mV", "methods_and_checks": ["Plane-wave PAW DFT in VASP, for free-standing layers with static nuclei, each in its method's own structure. Any values in HSE06 or the RPA are instead single points on the r²SCAN+rVV10 structures. Each layer's type of structure is assumed, and it may never have been made in that form. r²SCAN+rVV10's steps are 10% off measured ones in bilayers and 20% in thicker stacks, for BN and dichalcogenides. It puts MoS₂'s above those of WS₂, MoSe₂ and WSe₂, where the one study of all four puts it lowest. Barriers, binding energies and gaps weren't checked against measurements, and the one wall's width that was is 51% too large. "], "members": [{"member": "GaSe", "r²SCAN+rVV10": 11.2, "LDA": 2.1, "HSE06-D3(BJ)": 14.4}, {"member": "GaSe-type GaInS₂ (S–Ga–In–S from the bottom)", "r²SCAN+rVV10": 3.8, "LDA": 2.9, "HSE06-D3(BJ)": 1.2}, {"member": "HfSe₂", "r²SCAN+rVV10": 53.7, "LDA": 108.6, "HSE06-D3(BJ)": 40.0}, {"member": "PtSe₂", "r²SCAN+rVV10": 81.4, "LDA": 133.2, "HSE06-D3(BJ)": 69.2}, {"member": "SnSe₂", "r²SCAN+rVV10": 35.0, "LDA": 74.0, "HSE06-D3(BJ)": 24.3}, {"member": "SnS₂", "r²SCAN+rVV10": 40.7, "LDA": 87.4, "HSE06-D3(BJ)": 27.3}, {"member": "ZrS₂", "r²SCAN+rVV10": 33.5, "LDA": 75.4, "HSE06-D3(BJ)": 19.0}], "agreement": {"margin": 1.0, "all methods": {"on_each_member's_sign": {"agree": 7, "disagree": 0}, "on_each_pair's_order": {"agree": 19, "disagree": 1, "too_close_to_tell": 1}}, "LDA against r²SCAN+rVV10": {"on_each_member's_sign": {"agree": 7, "disagree": 0}, "on_each_pair's_order": {"agree": 19, "disagree": 1, "too_close_to_tell": 1}, "mean_difference": 32.0, "mean_absolute_difference_as_percent_of_the_mean_size": 94.2, "mean_absolute_difference_in_changes_between_members_as_percent_of_their_mean_size": 93.9}, "HSE06-D3(BJ) against r²SCAN+rVV10": {"on_each_member's_sign": {"agree": 7, "disagree": 0}, "on_each_pair's_order": {"agree": 21, "disagree": 0}, "mean_difference": -9.13, "mean_absolute_difference_as_percent_of_the_mean_size": 27.1, "mean_absolute_difference_in_changes_between_members_as_percent_of_their_mean_size": 24.0}}}, {"quantity": "the barrier to sliding out of the lower hollow, in meV per cell"}, {"quantity": "the binding energy, in meV/Å²"}, {"quantity": "the spacing in the lower hollow, in Å", "methods_and_checks": ["Plane-wave PAW DFT in VASP, for free-standing layers with static nuclei, each in its method's own structure. Any values in HSE06 or the RPA are instead single points on the r²SCAN+rVV10 structures. Each layer's type of structure is assumed, and it may never have been made in that form. r²SCAN+rVV10's steps are 10% off measured ones in bilayers and 20% in thicker stacks, for BN and dichalcogenides. It puts MoS₂'s above those of WS₂, MoSe₂ and WSe₂, where the one study of all four puts it lowest. Barriers, binding energies and gaps weren't checked against measurements, and the one wall's width that was is 51% too large. "], "members": [{"member": "GaSe", "r²SCAN+rVV10": 3.243, "LDA": 2.966}, {"member": "GaSe-type GaInS₂ (S–Ga–In–S from the bottom)", "r²SCAN+rVV10": 3.13, "LDA": 2.951}, {"member": "GaSe-type GaInS₂ (S–In–Ga–S from the bottom)", "r²SCAN+rVV10": 3.155, "LDA": 2.865}, {"member": "HfSe₂", "r²SCAN+rVV10": 3.143, "LDA": 2.936}, {"member": "PtSe₂", "r²SCAN+rVV10": 3.106, "LDA": 2.861}, {"member": "SnSe₂", "r²SCAN+rVV10": 3.189, "LDA": 2.98}, {"member": "SnS₂", "r²SCAN+rVV10": 3.106, "LDA": 2.895}, {"member": "ZrS₂", "r²SCAN+rVV10": 3.086, "LDA": 2.876}], "agreement": {"margin": 0.005, "all methods": {"on_each_member's_sign": {"agree": 8, "disagree": 0}, "on_each_pair's_order": {"agree": 15, "disagree": 10, "too_close_to_tell": 3}}, "LDA against r²SCAN+rVV10": {"on_each_member's_sign": {"agree": 8, "disagree": 0}, "on_each_pair's_order": {"agree": 19, "disagree": 7, "too_close_to_tell": 2}, "mean_difference": -0.228, "mean_absolute_difference_as_percent_of_the_mean_size": 7.3, "mean_absolute_difference_in_changes_between_members_as_percent_of_their_mean_size": 73.8}}}, {"quantity": "the gap in the hollow that is lower in r²SCAN+rVV10, in eV", "methods_and_checks": ["Plane-wave PAW DFT in VASP, for free-standing layers with static nuclei, each in its method's own structure. Any values in HSE06 or the RPA are instead single points on the r²SCAN+rVV10 structures. Each layer's type of structure is assumed, and it may never have been made in that form. r²SCAN+rVV10's steps are 10% off measured ones in bilayers and 20% in thicker stacks, for BN and dichalcogenides. It puts MoS₂'s above those of WS₂, MoSe₂ and WSe₂, where the one study of all four puts it lowest. Barriers, binding energies and gaps weren't checked against measurements, and the one wall's width that was is 51% too large. "], "members": [{"member": "GaSe", "r²SCAN+rVV10": 1.827, "LDA": 1.455, "HSE06": 2.28}, {"member": "GaSe-type GaInS₂ (S–Ga–In–S from the bottom)", "r²SCAN+rVV10": 1.874, "LDA": 1.482, "HSE06": 2.332}, {"member": "GaSe-type GaInS₂ (S–In–Ga–S from the bottom)", "r²SCAN+rVV10": 2.039, "LDA": 1.65, "HSE06": 2.52}, {"member": "HfSe₂", "r²SCAN+rVV10": 0.851, "LDA": 0.247, "HSE06": 1.197}, {"member": "PtSe₂", "r²SCAN+rVV10": 1.498, "LDA": 1.18, "HSE06": 1.939}, {"member": "SnSe₂", "r²SCAN+rVV10": 1.041, "LDA": 0.611, "HSE06": 1.409}, {"member": "SnS₂", "r²SCAN+rVV10": 1.206, "LDA": 0.906, "HSE06": 1.705}, {"member": "ZrS₂", "r²SCAN+rVV10": 1.088, "LDA": 0.74, "HSE06": 1.552}]}]}